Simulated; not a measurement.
{"formula": "La3CI5", "space_group": "P-1", "property": "spin–orbit splittings at the band edges", "method": {"name": "r²SCAN with spin–orbit coupling", "program": "dft", "known_error": "In our tests on 11 semiconductors with no atom heavier than tellurium, r²SCAN's split-off energies were typically 5% under the measured ones (in Carrier and Wei, arXiv:cond-mat/0403409), while its gaps are usually too narrow, and its spin splittings have had only one test against measurement (Sakano et al., arXiv:1205.3005)."}, "notes": ["The bands, and so the gap, were made self-consistent with spin–orbit coupling, with no atom moved.", "The crystal has an inversion, which with time reversal keeps every level twofold, so no band's spins are split.", "Coordinates of k are in the reciprocal axes of the conventional cell."], "caution": "The crystal's structure or ground state is in some doubt; see the notes after the results.", "structure": {"cell": {"a": 7.971, "b": 9.7, "c": 9.773, "alpha": 107.71, "beta": 97.35, "gamma": 105.31}, "sites": [["La", "2i", 0.0271, 0.2252, 0.4204], ["La", "2i", 0.1072, 0.5389, 0.2705], ["La", "2i", 0.3842, 0.641, 0.6865], ["C", "2i", 0.0882, 0.5312, 0.5419], ["I", "2i", 0.0921, 0.8743, 0.3134], ["I", "2i", 0.1783, 0.2213, 0.1307], ["I", "2i", 0.2665, 0.5874, 0.9712], ["I", "2i", 0.3604, 0.9731, 0.782], ["I", "2i", 0.4531, 0.3042, 0.5943]], "relaxed_in": "r²SCAN+rVV10", "starting_structure": "a calculated one from the Materials Project"}, "values": {"r²SCAN_gap_without_the_coupling_eV": 0.24, "r²SCAN_gap_with_the_coupling_eV": 0.24, "valence_top_at": "zone-boundary point k = (0.5, −0.5, 0)", "conduction_bottom_at": "zone-boundary point k = (0.5, 0, −0.5)", "valence_spin_splitting_meV": 0, "valence_spin_splitting_coefficient_α_eV_Å": 0, "conduction_spin_splitting_meV": 0, "conduction_spin_splitting_coefficient_α_eV_Å": 0}, "ground_state": {"method": "r²SCAN+rVV10", "program": "dft", "energy_above_hull_meV_per_atom": 2, "magnetic_order": "none"}, "notes_on_the_results": {"notes": ["Without the coupling, neither edge is a threefold level that lies clear of the other bands, so no split-off energy is given.", "The remaining notes are on the crystal's structure and ground state.", "In r²SCAN+rVV10, a gap as narrow as this crystal's is often half the real one, or less."]}, "run_times": {"this_property": ["r²SCAN single point (18 atoms, 18 k-points): 28 s on 4 vCPUs (AMD EPYC).", "r²SCAN single point (18 atoms, 80 k-points): 28 s on 16 vCPUs (AMD EPYC).", "r²SCAN single point with band energies, 2 runs (18 atoms, 36 k-points): 36 s (bands at 52 k-points) and 54 s (bands at 141 k-points) on 16 vCPUs (AMD EPYC).", "r²SCAN+SOC single point with band energies (18 atoms, 36 k-points, with a search for the band edges over many further k-points): 60 s on 16 vCPUs (AMD EPYC).", "Together these used 49 vCPU-minutes."]}}